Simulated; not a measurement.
{"formula": "SrIr2As2", "space_group": "P3_221", "property": "refractive index and optical absorption", "method": {"name": "r²SCAN by independent particles, moved to HSE06's gap, without excitons, local fields, phonons or spin–orbit coupling", "program": "dft", "known_error": "In our tests on 54 crystals with direct gaps over 1.2 eV, it missed the refractive index measured below the gap by 3% on average, while Abbe numbers were about a quarter too high, and absorption near the edge was often only half the measured."}, "notes": ["If p, d or f levels of Ir form a band edge, spin–orbit coupling mixes them, which can brighten a weak or forbidden transition, though not one that parity forbids.", "The onsets share the error of HSE06's gap. In our tests on nine compounds of Pd, Pt or Ir without moments, none an oxide, fluoride or chloride, HSE06 missed the measured gap by 0.3 eV on average, either way.", "Coordinates of k are in the reciprocal axes of the conventional cell.", "The remaining notes are on the crystal's structure and ground state.", "The ground state's two gaps alone don't show whether spin–orbit coupling has inverted the bands."], "caution": "Some of these results are doubtful; see the notes after them.", "values": {"refractive_index_at_long_wavelengths": 5.86, "electronic_permittivity": 34.3, "refractive_index_at_589_nm": 4.25, "refractive_index_at_589_nm_by_polarisation": {"across c": 4.66, "along c": 3.35}, "birefringence_at_long_wavelengths": 0.562, "birefringence_at_589_nm": 1.31, "abbe_number": null, "onset_of_direct_absorption_at_1_per_μm_eV": 0.51, "onset_above_band_gap_eV": 0.04, "onset_of_direct_absorption_at_10_per_μm_eV": 0.64, "direct_absorption_at_589_nm_per_μm": 63, "efficiency_of_an_ideal_solar_cell_0.5_μm_thick_by_direct_absorption_percent": 13.3}, "structure": {"cell": {"a": 6.99, "c": 7.342}, "sites": [["Sr", "3a", 0.3977, 0, "2/3"], ["Ir", "3a", 0.8734, 0, "2/3"], ["Ir", "3b", 0.4853, 0, "1/6"], ["As", "6c", 0.119, 0.7784, 0.0439]], "relaxed_in": "r²SCAN", "starting_structure": "a guess, made by putting other elements into another crystal's structure, and relaxing or resizing it with learned potentials"}, "ground_state": {"method": "r²SCAN", "program": "dft", "energy_above_hull_meV_per_atom": 0, "magnetic_order": "none"}, "notes_on_the_results": {"notes": ["Every transition is moved up by 0.22 eV, which makes the least direct gap 0.51 eV, as in HSE06. The band gap in HSE06 is 0.47 eV, and without phonons nothing is absorbed between the two.", "The transition across r²SCAN's least direct gap, at a point near k = (0.21, 0, 0.12), is weak: its Kane energy 2|p|²/m is 0.52 eV, as a mean over polarisations (0.35 across c and 0.85 along c). The first transition at that point whose mean Kane energy is 1 eV or more lies 2.93 eV higher.", "Up to 8 eV, the mean ε₂, smoothed by 0.1 eV, has a peak of 34 at 1.2 eV.", "Light of 589 nm lies above the direct gap, so the index there is the real part of a complex one, which we haven't tested and which can change fast with the wavelength. The mean index doesn't rise from 656 nm to 486, where it is 3.71 and 2.92, so it has no Abbe number.", "Sunlight (AM1.5G) offers 66.8 mA/cm² above the band gap of 0.47 eV, of which a film 500 nm thick on a mirror, with no reflection at its front, absorbs 66.2. With only the radiative loss of a perfect absorber with that gap, a film's efficiency would be 13.3%.", "Spin–orbit coupling, which is left out, narrows the least direct gap by 0.10 eV, and may move the onsets by as much.", "The remaining notes are on the crystal's structure and ground state.", "In r²SCAN, a gap as narrow as this crystal's is often half the real one, or less."]}, "run_times": {"this_property": ["HSE06 single point with band energies, 3 runs (15 atoms, 4×4×4 k-mesh): from 2.0 min (bands at 8 k-points) to 5.2 min (bands at 15 k-points) on 16 vCPUs (Intel Xeon), summing to 9.4 min.", "r²SCAN single point with independent-particle optics (15 atoms, 5×5×5 k-mesh, 216 bands, k·p interpolation between the k-points): 4.2 min on 4 vCPUs (Intel Xeon).", "r²SCAN single point with independent-particle optics (15 atoms, 5×5×5 k-mesh, 1 k-point for the optics, 64 empty bands): 1.8 min on 4 vCPUs (Intel Xeon).", "Together these used 2.9 vCPU-hours."]}}